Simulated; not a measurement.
{"formula": "Ca3Pd6In2", "space_group": "Im-3m", "property": "plasma frequency and Fermi velocity", "method": {"name": "r²SCAN", "program": "The DFT code and BoltzTraP2 26.3.1", "known_error": "In our tests on 28 metals, its plasma frequencies missed the measured ones by 13% in the median and were mostly too high, most of all in the magnets Fe and FeSn, at 1.7 and 2.6 times the measured."}, "notes": ["BoltzTraP2 interpolated the bands from 145 irreducible k-points. The sums over the Fermi surface are at 300 K, without spin–orbit coupling. The plasma frequency is Drude's, unscreened. All electrons are taken to have one mean free path λ, which isn't calculated. Correlations that make electrons heavier are left out."], "values": {"plasma_frequency_eV": 3.26, "rms_fermi_velocity_1e5_m_per_s": 4.67, "resistivity_times_mean_free_path_1e-16_ohm_m2": 23.0}, "structure": {"cell": {"a": 9.738}, "sites": [["Ca", "12e", 0.307, 0, 0], ["Pd", "24h", 0, 0.3342, 0.3342], ["In", "8c", 0.25, 0.25, 0.25]], "relaxed_in": "r²SCAN", "starting_structure": "a calculated one from the Alexandria database"}, "ground_state": {"method": "r²SCAN", "program": "dft", "energy_above_hull_meV_per_atom": 19, "magnetic_order": "none"}, "notes_on_the_results": {"notes": ["On their own k-mesh, these sums have 0.39 states per eV and atom at the Fermi level."]}, "run_times": {"this_property": ["r²SCAN single point with band energies, 7 runs (22 atoms, 5×5×5 k-mesh): from 8 s (bands at 16 k-points) to 2.1 min (bands at 320 k-points) on 16 vCPUs, summing to 6.7 min.", "BoltzTraP2, band interpolation and Boltzmann transport, 4 runs (22 atoms, 10 bands): from 3 s (16 irreducible k-points) to 5 s (145 irreducible k-points) on 4 vCPUs (AMD EPYC), summing to 16 s.", "Together these used 1.8 vCPU-hours."]}}